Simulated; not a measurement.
{"formula": "BaSrNiRh", "space_group": "R3m", "property": "magnetic ground state among collinear orders", "method": {"name": "r²SCAN+rVV10", "program": "dft", "known_error": "On metals of V to Ni other than oxides and halides in our tests, it told rightly whether a magnet has a net moment or is an antiferromagnet in 82 of 96, made strong magnets' net moments 14% too large on average, and gave moments to 13 of 22 that have no magnetic order. Its competing phases and elements may have used any of our builds. Put on one zero, their energies agreed within 0.13 meV per atom in nine of ten, but about one magnetic run in fifty ended in another state."}, "notes": ["The moments are spins alone, and a site's is that within a sphere whose radius is about 0.4 of its atom's shortest bond."], "caution": "Some of these results are doubtful; see the notes after them.", "structure": {"cell": {"a": 4.221, "c": 24.45}, "sites": [["Ba", "3a", 0, 0, 0], ["Sr", "3a", 0, 0, 0.1627], ["Ni", "3a", 0, 0, 0.7513], ["Rh", "3a", 0, 0, 0.4169]], "relaxed_in": "r²SCAN+rVV10", "starting_structure": "a calculated one from the Alexandria database"}, "values": {"magnetic_order": "ferromagnetic", "kind_of_order_is_decided_in_this_method": false, "net_moment_μB_per_formula_unit": 0.61, "magnetisation_T": 0.056, "site_moments_μB": {"Ba": 0.03, "Ni": 0.09, "Rh": 0.06}, "spin_polarisation_at_fermi_level_percent": -23, "list_of_orders": [{"order": "parallel spins", "energy_meV_per_magnetic_atom": 0}, {"order": "no moments", "energy_meV_per_magnetic_atom": 9.2}]}, "ground_state": {"method": "r²SCAN+rVV10", "program": "dft", "energy_above_hull_meV_per_atom": 7}, "notes_on_the_results": {"notes": ["By their coarse meshes of k-points, the list's energies can be several meV off.", "The polarisation is averaged over about 0.1 eV, and is negative since it favours the minority spin.", "The magnetic order is undecided, since a rougher run with opposed spins, which are slight within the atomic spheres, ended near or below parallel spins and wasn't followed up. The values are for the lowest of the other states. DFT often gives a metal weak moments that the real one lacks, so this one's may not be real.", "No state is clearly lower than this one, of those found from five collinear starts. The list's distances and energies, per Ni or Rh atom, are from rougher runs with fewer k-points, on the structure relaxed from parallel spins. With the two compared states relaxed and with the full k-points, the best other state lies 7.8 meV per Ni or Rh atom higher. Most of the moment lies outside the spheres of the atoms that count as magnetic, so these energies aren't couplings between those atoms' spins. One rougher run, whose opposed spins are slight within the atomic spheres, ended 0.5 meV per Ni or Rh atom below parallel spins, and isn't counted among the other states. So parallel spins may lead by less or not at all."]}}